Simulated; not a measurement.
{"formula": "K2Mo4O13", "space_group": "P-1", "property": "band gap under pressure", "method": {"name": "r²SCAN, from cells of slightly less and more volume with the shape and atoms relaxed, at 0 K", "program": "dft", "known_error": "In our tests of r²SCAN on nine mostly stiff crystals without moments, the gap's dE/d ln V was on average 1.0 eV from the measured one and its dE/dP 7 meV per GPa, though a soft crystal's error per GPa can be many times that."}, "notes": ["The remaining notes are on the crystal's structure and ground state.", "A real form can lie above another if it is made at high pressure or temperature. DFT can also misrank two forms, as r²SCAN puts rutile above anatase, and hcp Co above bcc.", "In a wide-gap oxide of Ti, V, Nb, Ta, Mo or W, the gap in r²SCAN is typically 0 to 15% below the measured edge of absorption, by our tests."], "caution": "Some of these results are doubtful; see the notes after them.", "values": {"gap_slope_with_pressure_meV_per_GPa": -13.3, "gap_slope_with_log_volume_eV": 0.37, "least_direct_gap_slope_with_log_volume_eV": 0.33, "hydrostatic_bulk_modulus_GPa": 27.9}, "structure": {"cell": {"a": 8.047, "b": 8.357, "c": 10.098, "alpha": 107.21, "beta": 103.46, "gamma": 109.44}, "sites": [["K", "2i", 0.1902, 0.2394, 0.3116], ["K", "2i", 0.2438, 0.7845, 0.4326], ["Mo", "2i", 0.2761, 0.6058, 0.727], ["Mo", "2i", 0.2733, 0.2008, 0.707], ["Mo", "2i", 0.3125, 0.5048, 0.0501], ["Mo", "2i", 0.3281, 0.9084, 0.0614], ["O", "2i", 0.0875, 0.6445, 0.6546], ["O", "2i", 0.0965, 0.9833, 0.6436], ["O", "2i", 0.1405, 0.3463, 0.6622], ["O", "2i", 0.1536, 0.941, 0.9589], ["O", "2i", 0.1803, 0.2837, 0.9075], ["O", "2i", 0.2122, 0.6355, 0.9439], ["O", "2i", 0.2153, 0.511, 0.1836], ["O", "2i", 0.2957, 0.9435, 0.2279], ["O", "2i", 0.3677, 0.1869, 0.5692], ["O", "2i", 0.3972, 0.6178, 0.6083], ["O", "2i", 0.4507, 0.8631, 0.8811], ["O", "2i", 0.4641, 0.515, 0.8643], ["O", "2i", 0.4754, 0.2143, 0.8546]], "relaxed_in": "r²SCAN", "starting_structure": "a measured one from the Crystallography Open Database"}, "ground_state": {"method": "r²SCAN", "program": "dft", "energy_above_hull_meV_per_atom": 15, "band_gap_eV": 3.49, "magnetic_order": "none"}, "notes_on_the_results": {"notes": ["With 2% less and more volume (steps of 0.02 in ln V), and the shape and atoms relaxed, the pressure changes by +0.61 and −0.51 GPa, which is a bulk modulus of 27.9 GPa. Each 1% of volume changes a by 0.52%, b by 0.13% and c by 0.32%, and the angles too.", "The r²SCAN gap changes by −6 meV when squeezed and by +9 meV when stretched, so dE/d ln V is 0.37 eV and dE/dP is −13.3 meV per GPa.", "The least direct gap changes by −6 meV when squeezed and by +8 meV when stretched, so its dE/d ln V is 0.33 eV and its dE/dP is −11.9 meV per GPa.", "A slope of under 1 eV in the volume is within the method's error, so even its sign is unsure.", "The remaining notes are on the crystal's structure and ground state.", "The crystal lies 15 meV per atom above another structure of this formula, one from the Materials Project in space group Pbca."]}, "run_times": {"this_property": ["r²SCAN relaxation in a fixed cell, 11 runs (38 atoms, 80 k-points): from 44 s (4 steps) to 4.2 min (7 steps) on 16 vCPUs, summing to 24 min.", "r²SCAN single point with band energies, 3 runs (38 atoms, 18 k-points, bands at 67 k-points): 38 to 50 s each on 16 vCPUs (Intel Xeon), summing to 2.3 min.", "Together these used 6.9 vCPU-hours."]}}